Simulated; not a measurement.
{"formula": "La3AgGa3Ge2", "space_group": "P-62m", "property": "optical response and colour of a metal", "method": {"name": "r²SCAN", "program": "dft", "known_error": "In our tests on 21 metals, its reflectance near 633 nm missed the measured one by 4 percentage points in the median, but by 19 to 28 in copper, TiN and AuAl₂, and in an earlier test by 38 in VN."}, "notes": ["The spectrum is that of independent particles, without local fields or spin–orbit coupling. The free electrons' damping isn't calculated, but taken as 0.1 eV. The transitions between bands are smeared by 0.1 eV, and their lifetimes, which would smooth peaks and dips, are left out.", "A reflectance is a flat surface's at normal incidence, and the colour is that of its mirror reflection in daylight. They and ε are means over polarisations. The film is free-standing and has that mean ε, and the sunlight is AM1.5G. The sphere is far smaller than the wavelength, and a value for a range is a mean over photon energy.", "r²SCAN misplaces the f levels of La, so the transitions from or to them are unreliable.", "The lowest plasmon is taken as the first energy at which ε₁ rises through zero with an ε₂ under 2, or under 5 if that zero is sharp. The strongest peak of energy loss can lie far higher. Over 8 eV ε₁ often grazes zero, so the plasmon can be many eV wide, and another zero could have counted. Its energy hasn't been tested against measurement."], "values": {"unscreened_plasma_energy_of_free_electrons_eV": 2.7, "least_unscreened_plasma_energy_over_polarisations_eV": 2.49, "polarisation_of_plasmon_and_onset": "across c", "lowest_plasmon_eV": 12.85, "interband_onset_eV": null, "reflectance_percent": {"450 nm": 55, "550 nm": 61, "633 nm": 61, "650 nm": 61}, "permittivity_at_633_nm": {"ε1": -1.3, "ε2": 32}, "interband_ε2": {"0.5 eV": 49, "0.75 eV": 52, "1 eV": 38, "1.25 eV": 31, "1.5 eV": 30, "2 eV": 30, "3 eV": 16, "5 eV": 6.4}, "plasmonic_quality_−ε1/ε2_at_633_nm": 0.04, "colour_CIELAB": {"L*": 82, "a*": 0, "b*": 4, "C*": 4}, "sunlight_absorbed_by_an_opaque_piece_percent": 41, "daylight_through_a_10_nm_film_percent": 17, "width_of_hyperbolic_range_eV": 0.0, "absorption_of_a_small_sphere_in_water_um2_per_um3": {"400 to 700 nm": 13, "700 to 1350 nm": 4.1}, "mean_interband_ε2_from_800_to_2500_nm": 41}, "structure": {"cell": {"a": 7.385, "c": 4.444}, "sites": [["La", "3f", 0.4113, 0, 0], ["Ag", "1a", 0, 0, 0], ["Ga", "3g", 0.7661, 0, 0.5], ["Ge", "2d", "1/3", "2/3", 0.5]], "relaxed_in": "r²SCAN", "starting_structure": "a guess, made by putting other elements into a known structure and scaling its cell"}, "ground_state": {"method": "r²SCAN", "program": "dft", "energy_above_hull_meV_per_atom": 141, "magnetic_order": "none"}, "notes_on_the_results": {"notes": ["The free electrons' plasma energy is 2.70 eV (2.8 across c and 2.5 along c). The plasmon is given for light polarised across c, where the crystal conducts best. That polarisation's ε₁ first rises through zero at 0.32 eV, but with an ε₂ of 66 that is too damped to count as a plasmon. The lowest zero that is sharp, or has little loss, is the plasmon at 12.85 eV.", "Up to 8 eV, the mean ε₂ of the transitions between bands has a local peak of 62 at 0.6 eV. For light polarised across c, the ε₂ of the transitions between bands is already over 1 at 0.3 eV, the lowest energy that is looked at, so no onset is given. A clear window, in which it stays under 1 just above the plasmon, is looked for only where the plasmon lies under 5 eV.", "At 633 nm, depending on the polarisation, it reflects 63% across c and 57% along c, a contrast of 7 points by the unrounded values.", "The absorption of a small sphere of it in water has no strong, clear peak between 0.5 and 5 eV, but rises to 80 μm² per μm³ by 5 eV. The sphere's plasmon needs ε₁ near −3.5 and a small ε₂.", "From 2.39 eV to 3.08 eV, ε₁ is negative for one polarisation and positive for another, and that is the widest of several such stretches. But to count as hyperbolic it has to be larger in size than ε₂ in both, and no such range is 0.05 eV wide. Within that stretch it comes nearest at 2.68 eV, where ε is −6.8 + 19i across c and 3.8 + 14i along c."]}, "run_times": {"this_property": ["r²SCAN single point with independent-particle optics (9 atoms, 360 k-points, 156 bands, k·p interpolation between the k-points): 2.2 min on 4 vCPUs (AMD EPYC)."]}}